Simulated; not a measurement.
{"formula": "CaMg6ZnO8", "space_group": "P4/mmm", "property": "spin–orbit splittings at the band edges", "method": {"name": "r²SCAN with spin–orbit coupling", "program": "dft", "known_error": "In our tests on 11 semiconductors with no atom heavier than tellurium, r²SCAN's split-off energies were typically 5% under the measured ones (in Carrier and Wei, arXiv:cond-mat/0403409), while its gaps are usually too narrow, and its spin splittings have had only one test against measurement (Sakano et al., arXiv:1205.3005)."}, "notes": ["The bands, and so the gap, were made self-consistent with spin–orbit coupling, with no atom moved.", "The crystal has an inversion, which with time reversal keeps every level twofold, so no band's spins are split.", "The remaining notes are on the crystal's structure and ground state.", "The gap in r²SCAN is typically 20 to 30% too narrow, by our tests."], "values": {"r²SCAN_gap_without_the_coupling_eV": 3.75, "r²SCAN_gap_with_the_coupling_eV": 3.75, "valence_top_at": "M", "conduction_bottom_at": "Γ", "valence_spin_splitting_meV": 0, "valence_spin_splitting_coefficient_α_eV_Å": 0, "conduction_spin_splitting_meV": 0, "conduction_spin_splitting_coefficient_α_eV_Å": 0}, "structure": {"cell": {"a": 4.339, "c": 8.529}, "sites": [["Ca", "1a", 0, 0, 0], ["Mg", "1c", 0.5, 0.5, 0], ["Mg", "1d", 0.5, 0.5, 0.5], ["Mg", "4i", 0, 0.5, 0.2573], ["Zn", "1b", 0, 0, 0.5], ["O", "2e", 0, 0.5, 0.5], ["O", "2f", 0, 0.5, 0], ["O", "2g", 0, 0, 0.2635], ["O", "2h", 0.5, 0.5, 0.251]], "relaxed_in": "r²SCAN", "starting_structure": "a calculated one from the Alexandria database"}, "ground_state": {"method": "r²SCAN", "program": "dft", "energy_above_hull_meV_per_atom": 88, "magnetic_order": "none"}, "notes_on_the_results": {"notes": ["Without the coupling, neither edge is a threefold level that lies clear of the other bands, so no split-off energy is given."]}, "run_times": {"this_property": ["r²SCAN+SOC single point with band energies (16 atoms, 64 k-points, with a search for the band edges over many further k-points): 10 s on 16 vCPUs (AMD EPYC)."]}}